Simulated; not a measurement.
{"formula": "BiBr3", "space_group": "C2/m", "property": "orbital make-up of the electronic states", "method": {"name": "r²SCAN+rVV10, with Löwdin's projections of the states", "program": "our DFT code", "known_error": "In our tests on 61 crystals, our DFT code and VASP agreed within 0.05 eV on a centre and 1 point on a share nine times in ten, but another choice of orbitals often changes a share by 10 to 60% of itself, and typically moves a centre by 0.1 eV, or by 0.3 for an early metal's d and 0.7 for a metal's p."}, "notes": ["Our DFT code projects the states on free atoms' orbitals, made orthogonal by Löwdin's method, and our own script averages over energy, so counts and shares are approximate.", "A shell's centre is the mean energy of the middle 80% of its filled states, over all its element's atoms, and its marks are the means around their 10% and 90% points. Its count includes its share of the bonds, so a formally empty shell has one too.", "Energies are from the valence-band top, and states are counted down to −17 eV. A shell may have gaps between its marks, so its centre is a mean and needn't be a level. Weight in a distant band can pull a mark far out, and the centre too.", "The shares of the highest filled and the lowest empty state are means over any states that are degenerate with them. Those within 0.3 eV can differ, since a flatter band nearby can outweigh that state.", "The rest of the states lies in shells that aren't named, such as most elements' outer s, or in no orbital, as between the atoms.", "These states are calculated without spin–orbit coupling, which would split Bi 6p and Br 4p.", "The remaining notes are on the crystal's structure and ground state.", "Without spin–orbit coupling, the gap in r²SCAN+rVV10 of a compound of Pb, Bi or Po can be far wider than the real one, as it is in PbTe and Bi₂Te₃.", "With spin–orbit coupling a gap in r²SCAN+rVV10 is usually too narrow, so it needn't be nearer the real one than the gap without."], "values": {"filled_shells": {"Bi 6s": {"electrons_per_atom": 2.0, "centre_eV": -9.33, "lower_mark_eV": -12.5, "upper_mark_eV": -2.6}, "Bi 6p": {"electrons_per_atom": 2.0, "centre_eV": null, "lower_mark_eV": null, "upper_mark_eV": -2.3}, "Br 4p": {"electrons_per_atom": 5.3, "centre_eV": -1.53, "lower_mark_eV": -3.3, "upper_mark_eV": -0.4}}, "shares_within_0.3_eV_of_the_valence_band_top_percent": {"Br 4p": 87, "Bi 6s": 12, "the rest": 1}, "shares_within_0.3_eV_of_the_conduction_band_bottom_percent": {"Bi 6p": 68, "Br 4p": 23, "the rest": 9}, "shares_of_the_highest_filled_state_percent": {"Br 4p": 86, "Bi 6s": 13, "the rest": 1}, "shares_of_the_lowest_empty_state_percent": {"Bi 6p": 69, "Br 4p": 20, "the rest": 11}}, "structure": {"cell": {"a": 7.133, "b": 12.35, "c": 6.825, "beta": 110.19}, "sites": [["Bi", "4g", 0, 0.1664, 0], ["Br", "4i", 0.2428, 0, 0.2622], ["Br", "8j", 0.2463, 0.1697, 0.7439]], "relaxed_in": "r²SCAN+rVV10", "starting_structure": "a calculated one from the Materials Project"}, "ground_state": {"method": "r²SCAN+rVV10", "program": "our DFT code", "energy_above_hull_meV_per_atom": 0, "magnetic_order": "none"}, "notes_on_the_results": {"notes": ["Part of Bi 6p lies far down, among the s bands, which pull its lower mark down to −12.6 eV, and can pull its centre too, which comes out at −3.92 eV, so neither is given as a value."]}, "run_times": {"this_property": ["Our DFT code, r²SCAN+rVV10 single point with density of states (8 atoms, 100 k-points, 900-point k-mesh for the density of states): 26 s on 16 vCPUs (AMD EPYC)."]}}